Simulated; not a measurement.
{"formula": "Sr4CaH10", "space_group": "R-3m", "property": "spin–orbit splittings at the band edges", "method": {"name": "r²SCAN with spin–orbit coupling", "program": "dft", "known_error": "In our tests on 11 semiconductors with no atom heavier than tellurium, r²SCAN's split-off energies were typically 5% under the measured ones (in Carrier and Wei, arXiv:cond-mat/0403409), while its gaps are usually too narrow, and its spin splittings have had only one test against measurement (Sakano et al., arXiv:1205.3005)."}, "notes": ["The bands, and so the gap, were made self-consistent with spin–orbit coupling, with no atom moved.", "The crystal has an inversion, which with time reversal keeps every level twofold, so no band's spins are split.", "Coordinates of k are in the reciprocal axes of the conventional cell."], "structure": {"cell": {"a": 4.087, "c": 49.899}, "sites": [["Sr", "6c", 0, 0, 0.2008], ["Sr", "6c", 0, 0, 0.3975], ["Ca", "3a", 0, 0, 0], ["H", "6c", 0, 0, 0.0468], ["H", "6c", 0, 0, 0.1499], ["H", "6c", 0, 0, 0.2518], ["H", "6c", 0, 0, 0.3473], ["H", "6c", 0, 0, 0.4485]], "relaxed_in": "r²SCAN", "starting_structure": "a calculated one from the Alexandria database"}, "values": {"r²SCAN_gap_without_the_coupling_eV": 1.05, "r²SCAN_gap_with_the_coupling_eV": 1.05, "valence_top_at": "Γ", "conduction_bottom_at": "zone-boundary point k = (0, 0.5, 1)", "valence_spin_splitting_meV": 0, "valence_spin_splitting_coefficient_α_eV_Å": 0, "conduction_spin_splitting_meV": 0, "conduction_spin_splitting_coefficient_α_eV_Å": 0}, "ground_state": {"method": "r²SCAN", "program": "dft", "energy_above_hull_meV_per_atom": 36, "magnetic_order": "none"}, "notes_on_the_results": {"notes": ["Without the coupling, neither edge is a threefold level that lies clear of the other bands, so no split-off energy is given.", "The remaining notes are on the crystal's structure and ground state.", "At its size, the gap in r²SCAN is typically 20 to 40% too narrow, by our tests, and can be under half the real one."]}, "run_times": {"this_property": ["r²SCAN+SOC single point with band energies (15 atoms, 49 k-points, with a search for the band edges over many further k-points): 7 s on 16 vCPUs (Intel Xeon)."]}}